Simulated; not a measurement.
{"formula": "FeSiO3", "space_group": "Ibam", "property": "the elastic constants, and the bulk, shear and Young's moduli", "method": {"name": "small strains, starting from the crystal as relaxed in revPBE", "program": "our DFT code", "run_in": "revPBE", "as_run": ["Our DFT code strained the relaxed crystal, in revPBE."], "by_quantity": ["bulk modulus: revPBE, Hill's mean"], "in_general": "The cell is strained slightly along each independent direction, its atoms are relaxed, and the elastic constants are read from the stresses, in the ground state's own method and magnetic order. The moduli are Hill's means for a dense polycrystal at 0 K. They say how a perfect crystal gives at first, and nothing of when it yields or breaks. Our DFT code, VASP or ABINIT gives the forces and stresses, and our own scripts fit the constants to them. Outside our DFT code they also relax the atoms, and they correct VASP's stress for its cutoff."}, "notes": ["Our DFT code strained the relaxed crystal, in revPBE."], "values": {"bulk_modulus_in_GPa": 87, "shear_modulus_in_GPa": 33, "Young's_modulus_in_GPa": 87}, "structure": {"cell": {"a": 9.179, "b": 10.096, "c": 5.453}, "sites": [["Fe", "8f", 0.1525, 0, 0.25], ["Si", "8j", 0.0893, 0.3018, 0], ["O", "8g", 0, 0.3418, 0.25], ["O", "8j", 0.1142, 0.1398, 0], ["O", "8j", 0.242, 0.3864, 0]], "relaxed_in": "revPBE", "starting_structure": "a measured one from the Crystallography Open Database"}, "notes_on_the_results": {"notes": ["Elastic constants in GPa (atoms relaxed under strains of about 1%, x along a and y in the plane of a and b): C₁₁ = 96.7, C₁₂ = 56.5, C₁₃ = 65.7, C₂₂ = 149, C₂₃ = 52.5, C₃₃ = 228, C₄₄ = 19.6, C₅₅ = 37.9, C₆₆ = 24.0.", "A polycrystal, by Hill's mean: bulk modulus 86.7 GPa, shear modulus 32.8 GPa, Young's modulus 87.5 GPa, Poisson's ratio 0.33."]}, "run_times": {"this_calculation": ["Our DFT code, revPBE relaxation in a fixed cell for the elastic constants, 7 runs (160 atoms, 24 k-points, spin-polarised): from 5.7 min (1 step) to 21 min (7 steps) on 16 vCPUs, summing to 1.8 h.", "Our DFT code, revPBE single point for the elastic constants (160 atoms, 24 k-points, spin-polarised): 4.0 min on 16 vCPUs (Intel Xeon).", "Together these used 30 vCPU-hours."]}}